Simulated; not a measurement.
{"material": "amorphous La₀.₈Ta₀.₂O₁.₇ on InGaAs₂", "family": "amorphous insulators on silicon, germanium and other cubic channels", "design": {"channel": "InGaAs2", "host": "La", "guest": "Ta", "share": 0.2, "nitrogen": 0}, "what": "one periodic stack of amorphous La₀.₈Ta₀.₂O₁.₇ and InGaAs₂(001), with two interfaces", "formula": "Ga24In24La37Ta9As40O90", "method": "A stack is periodic, with two abrupt interfaces on InGaAs₂(001), and has no native oxide, interlayer, hydrogen or fixed charge. Both of the channel's faces end in Ga and In. The insulator has just enough extra anions to take the electrons of the faces' cut bonds. The channel is an unstrained, ordered cell of eight atoms, and not a random alloy. The insulator was melted and quenched between the faces by the learned potential PET-MAD, with every mass set to 25 u, under restraints that keep the channel whole, its back bonds free of anions, the anions apart and the film unpolarised. Then r²SCAN relaxed it for up to about eight steps at one k-point, with the channel's inner planes held, and lined up the two sides by the potentials at their atoms. The insulator's edges are medians over 6 cells of the glass alone, which PET-MAD quenched and r²SCAN relaxed. They are from PBE0 with 1/ε∞ of exact exchange, in one snapshot of PET-MAD's zero-point and 300 K vibrations. The channel's edges are HSE06's at r²SCAN's lattice, with the valence edge raised as spin–orbit coupling raises r²SCAN's. The code is our DFT code, but for the channel's lattice and spin–orbit shift and the glass's ε∞, which are VASP's.", "check_against_measurements": {"summary": "This method failed its check, against internal photoemission from one group on 12 channels and photoemission from seven groups on silicon. Between channels, a change in the insulator's conduction edge over the channel's valence edge was 0.68 eV off (root mean square), where 0.5 was allowed and predicting no change gives 0.70. A change of insulator was 0.69 eV off for electrons, against 0.64, and 0.87 for holes, against 0.92. Without silica, both were about twice as far off as predicting no change. Against internal photoemission, the conduction edges of insulators other than silica lay 0.5 eV too low on silicon, on average, and 0.5 eV too high on germanium. Barriers for holes were 0.7 eV too high on average, and Al₂O₃'s and HfO₂'s on silicon 0.9 to 2.3 eV too high. Nine of the alloy channels weren't compared, SiGe among them. The channel's gap, which the barrier for electrons subtracts, is unchecked, as are the density, the permittivity and the bonds.", "properties": {}}, "caveats": ["The potential feels no long-range field, and it sets where the ions near the interface end up, and so the interface's dipole. Melting eight pairs again in r²SCAN moved their mean barriers by up to 0.7 eV, and the standard errors leave that out.", "A stack has a gap if r²SCAN gives it over 0.3 eV at its one k-point. The others are averaged in, and the mean is unsound if they are the majority.", "By our own rule, a cell is partly crystallised if its cations' strongest Bragg peak is over half a perfect crystal's. Glassy ones have 0.15 to 0.4 of it, and some lie between.", "The hybrid's gaps of these glasses can miss those of real films by about 2 eV either way. Silica's is 9.9 eV against a measured 8.9 (Afanas'ev and Stesmans, 2000)."], "this_stack": {"electron_barrier_ev": 2.595, "hole_barrier_ev": 2.372, "r2scan_gap_at_one_k_point_ev": 1.519}, "mean_of_all_stacks": {"electron_barrier_ev": 2.931, "hole_barrier_ev": 2.033, "percent_with_a_gap": 100.0}, "partly_crystallised": false, "strongest_bragg_peak_of_the_cations": 0.272, "mean_atom_of_the_channel_faces": {"bonds_to_insulator_anions": 2.188, "bonds_to_insulator_cations": 0.0, "bonds_along_the_face": 0.0, "share_with_under_four_bonds": 0.0}, "largest_force_left_ev_angstrom": 0.306, "quench_ps": 14.1, "structure_from_learned_potential": {"lattice_angstrom": [[11.782, 0.0, 0.0], [0.0, 11.782, 0.0], [0.0, 0.0, 32.494]], "sites_fractional": [["Ga", 0.0061, 0.9785, 0.4513], ["In", 0.2948, 0.2695, 0.4596], ["Ga", 0.0174, 0.513, 0.4545], ["In", 0.3092, 0.7755, 0.4575], ["Ga", 0.466, 0.0383, 0.463], ["In", 0.7196, 0.2209, 0.4457], ["Ga", 0.4957, 0.5027, 0.4564], ["In", 0.7618, 0.7911, 0.45], ["As", 0.1203, 0.3695, 0.4118], ["As", 0.3813, 0.1351, 0.4041], ["As", 0.1327, 0.8607, 0.4118], ["As", 0.3911, 0.6249, 0.4071], ["As", 0.6111, 0.3791, 0.4089], ["As", 0.8908, 0.1184, 0.4079], ["As", 0.6028, 0.8872, 0.4078], ["As", 0.8851, 0.6315, 0.413], ["Ga", 0.0031, 0.2525, 0.3626], ["In", 0.2481, 0.9986, 0.3625], ["Ga", 0.0022, 0.7478, 0.3638], ["In", 0.248, 0.5001, 0.3637], ["Ga", 0.5022, 0.2534, 0.3606], ["In", 0.7464, 0.9945, 0.3617], ["Ga", 0.5074, 0.7525, 0.362], ["In", 0.7533, 0.5041, 0.3642], ["As", 0.1151, 0.125, 0.3173], ["As", 0.385, 0.375, 0.3173], ["As", 0.1151, 0.625, 0.3173], ["As", 0.385, 0.875, 0.3173], ["As", 0.6151, 0.125, 0.3173], ["As", 0.885, 0.375, 0.3173], ["As", 0.6151, 0.625, 0.3173], ["As", 0.885, 0.875, 0.3173], ["Ga", 0.0, 0.0, 0.2719], ["In", 0.25, 0.25, 0.2719], ["Ga", 0.0, 0.5, 0.2719], ["In", 0.25, 0.75, 0.2719], ["Ga", 0.5, 0.0, 0.2719], ["In", 0.75, 0.25, 0.2719], ["Ga", 0.5, 0.5, 0.2719], ["In", 0.75, 0.75, 0.2719], ["As", 0.1151, 0.375, 0.2266], ["As", 0.385, 0.125, 0.2266], ["As", 0.1151, 0.875, 0.2266], ["As", 0.385, 0.625, 0.2266], ["As", 0.6151, 0.375, 0.2266], ["As", 0.885, 0.125, 0.2266], ["As", 0.6151, 0.875, 0.2266], ["As", 0.885, 0.625, 0.2266], ["Ga", 0.0, 0.25, 0.1813], ["In", 0.25, 0.0, 0.1813], ["Ga", 0.0, 0.75, 0.1813], ["In", 0.25, 0.5, 0.1813], ["Ga", 0.5, 0.25, 0.1813], ["In", 0.75, 0.0, 0.1813], ["Ga", 0.5, 0.75, 0.1813], ["In", 0.75, 0.5, 0.1813], ["As", 0.1151, 0.125, 0.136], ["As", 0.385, 0.375, 0.136], ["As", 0.1151, 0.625, 0.136], ["As", 0.385, 0.875, 0.136], ["As", 0.6151, 0.125, 0.136], ["As", 0.885, 0.375, 0.136], ["As", 0.6151, 0.625, 0.136], ["As", 0.885, 0.875, 0.136], ["Ga", 0.0012, 0.9955, 0.0934], ["In", 0.2473, 0.2562, 0.0889], ["Ga", 0.9984, 0.5008, 0.0912], ["In", 0.2614, 0.7391, 0.0921], ["Ga", 0.4996, 0.0011, 0.0907], ["In", 0.7471, 0.2536, 0.0889], ["Ga", 0.5015, 0.4963, 0.0893], ["In", 0.7504, 0.752, 0.0908], ["As", 0.1147, 0.3907, 0.0434], ["As", 0.3881, 0.1285, 0.044], ["As", 0.1232, 0.8692, 0.0511], ["As", 0.3812, 0.6119, 0.0427], ["As", 0.621, 0.3834, 0.0388], ["As", 0.8831, 0.1116, 0.0479], ["As", 0.6146, 0.8754, 0.045], ["As", 0.8881, 0.6303, 0.0454], ["Ga", 0.0121, 0.2349, 0.0107], ["In", 0.2322, 0.0109, 0.0068], ["Ga", 0.0187, 0.7491, 0.0039], ["In", 0.2281, 0.5266, 0.9883], ["Ga", 0.5136, 0.2408, 0.9973], ["In", 0.7307, 0.0161, 0.9992], ["Ga", 0.5108, 0.734, 0.0036], ["In", 0.7462, 0.535, 0.9948], ["O", 0.747, 0.2164, 0.8824], ["O", 0.3274, 0.6047, 0.9395], ["O", 0.9888, 0.7305, 0.6646], ["Ta", 0.4142, 0.1863, 0.8207], ["O", 0.3984, 0.4019, 0.4842], ["O", 0.5126, 0.062, 0.8025], ["O", 0.0638, 0.4871, 0.795], ["La", 0.0183, 0.7481, 0.5236], ["O", 0.2194, 0.9835, 0.942], ["Ta", 0.3456, 0.3538, 0.6238], ["O", 0.9021, 0.8885, 0.4797], ["La", 0.5653, 0.7135, 0.9079], ["La", 0.5076, 0.2578, 0.5397], ["O", 0.1881, 0.3995, 0.5971], ["O", 0.6917, 0.8453, 0.5069], ["O", 0.7985, 0.2233, 0.5038], ["La", 0.9543, 0.7041, 0.9101], ["O", 0.4571, 0.8528, 0.6618], ["O", 0.2676, 0.136, 0.7992], ["La", 0.0361, 0.3829, 0.7264], ["O", 0.3769, 0.2077, 0.5988], ["La", 0.9877, 0.7145, 0.7352], ["La", 0.5729, 0.5193, 0.6069], ["O", 0.134, 0.7142, 0.8761], ["O", 0.9342, 0.2461, 0.9612], ["O", 0.1566, 0.6454, 0.5698], ["La", 0.7946, 0.7495, 0.6351], ["O", 0.7738, 0.003, 0.9332], ["La", 0.943, 0.066, 0.7186], ["Ta", 0.3946, 0.7097, 0.6584], ["O", 0.1313, 0.5452, 0.7091], ["O", 0.7511, 0.1003, 0.7526], ["O", 0.2989, 0.5736, 0.8252], ["O", 0.3838, 0.1406, 0.5003], ["O", 0.7692, 0.9849, 0.8299], ["O", 0.2493, 0.3161, 0.6701], ["La", 0.239, 0.0512, 0.5415], ["Ta", 0.1353, 0.6024, 0.8322], ["La", 0.9943, 0.053, 0.9367], ["La", 0.7471, 0.0222, 0.5192], ["La", 0.1146, 0.9547, 0.8012], ["O", 0.3266, 0.7054, 0.5191], ["O", 0.0908, 0.2007, 0.8945], ["O", 0.3295, 0.6909, 0.7115], ["O", 0.3159, 0.5371, 0.6489], ["La", 0.7839, 0.1289, 0.6208], ["O", 0.9623, 0.4265, 0.6552], ["La", 0.5279, 0.4475, 0.8133], ["La", 0.1191, 0.5761, 0.6385], ["O", 0.4291, 0.1206, 0.6934], ["La", 0.0761, 0.2472, 0.6243], ["O", 0.4503, 0.806, 0.9584], ["O", 0.9441, 0.4334, 0.4964], ["O", 0.9381, 0.9172, 0.8823], ["O", 0.7285, 0.3454, 0.6172], ["O", 0.3108, 0.282, 0.858], ["La", 0.2543, 0.154, 0.7236], ["Ta", 0.8899, 0.4859, 0.809], ["La", 0.0083, 0.2404, 0.4952], ["O", 0.408, 0.0683, 0.8713], ["O", 0.1235, 0.1418, 0.9869], ["O", 0.4757, 0.3737, 0.6567], ["O", 0.8349, 0.5126, 0.9378], ["Ta", 0.8025, 0.3928, 0.6645], ["O", 0.6093, 0.1003, 0.4774], ["La", 0.6671, 0.5933, 0.7227], ["O", 0.6236, 0.1409, 0.9784], ["La", 0.2719, 0.7912, 0.9256], ["O", 0.7016, 0.3916, 0.7106], ["O", 0.4106, 0.903, 0.4832], ["O", 0.9681, 0.8429, 0.9622], ["La", 0.7233, 0.4057, 0.8918], ["O", 0.5433, 0.5225, 0.8806], ["La", 0.1316, 0.2869, 0.823], ["O", 0.4886, 0.5632, 0.7602], ["O", 0.1448, 0.7219, 0.789], ["La", 0.8119, 0.3886, 0.5472], ["La", 0.3412, 0.4614, 0.8958], ["La", 0.5423, 0.7463, 0.5313], ["O", 0.7625, 0.762, 0.8898], ["O", 0.4175, 0.6849, 0.5948], ["O", 0.5345, 0.2715, 0.8513], ["O", 0.1327, 0.9909, 0.7362], ["O", 0.9325, 0.24, 0.5727], ["O", 0.4106, 0.7991, 0.8723], ["La", 0.3596, 0.7249, 0.78], ["La", 0.061, 0.8972, 0.6247], ["O", 0.8639, 0.5667, 0.757], ["Ta", 0.4627, 0.9266, 0.8378], ["O", 0.9041, 0.9918, 0.6516], ["O", 0.1133, 0.5996, 0.4862], ["O", 0.0703, 0.1977, 0.6963], ["O", 0.5995, 0.9292, 0.8808], ["La", 0.5952, 0.2029, 0.7167], ["O", 0.6688, 0.6782, 0.5862], ["O", 0.1431, 0.4725, 0.8711], ["O", 0.9214, 0.889, 0.7615], ["O", 0.216, 0.3808, 0.9464], ["O", 0.144, 0.0727, 0.6036], ["O", 0.7263, 0.4752, 0.8208], ["O", 0.0775, 0.0557, 0.4938], ["O", 0.904, 0.3412, 0.7803], ["O", 0.9274, 0.8029, 0.5825], ["O", 0.4522, 0.2826, 0.774], ["La", 0.7191, 0.9081, 0.7642], ["O", 0.7504, 0.7666, 0.7114], ["O", 0.3642, 0.9094, 0.5744], ["O", 0.4524, 0.2627, 0.9449], ["O", 0.0991, 0.6474, 0.9691], ["O", 0.1902, 0.2878, 0.5133], ["O", 0.6324, 0.0908, 0.5726], ["O", 0.0107, 0.1271, 0.8015], ["O", 0.6227, 0.6505, 0.9746], ["La", 0.5863, 0.13, 0.907], ["O", 0.5658, 0.603, 0.4894], ["La", 0.3233, 0.4726, 0.7167], ["La", 0.2439, 0.487, 0.5315], ["La", 0.0214, 0.3832, 0.9232], ["Ta", 0.2823, 0.7684, 0.5726], ["O", 0.9072, 0.3883, 0.8601], ["O", 0.6293, 0.401, 0.545], ["La", 0.2708, 0.1801, 0.9246], ["Ta", 0.7763, 0.9188, 0.8824], ["O", 0.9527, 0.6153, 0.8408], ["O", 0.7621, 0.5546, 0.6567], ["O", 0.6419, 0.0848, 0.6638], ["O", 0.8463, 0.2373, 0.6775], ["O", 0.4088, 0.427, 0.5745], ["O", 0.5309, 0.6276, 0.669], ["O", 0.2071, 0.3335, 0.7551], ["La", 0.8283, 0.1815, 0.8166], ["O", 0.238, 0.7669, 0.6323], ["La", 0.4731, 0.0331, 0.6323], ["O", 0.1527, 0.8655, 0.5535], ["O", 0.3232, 0.9059, 0.8091], ["O", 0.5451, 0.8304, 0.8003]]}, "structure_after_r2scan": {"lattice_angstrom": [[11.782, 0.0, 0.0], [0.0, 11.782, 0.0], [0.0, 0.0, 32.494]], "sites_fractional": [["Ga", 0.991, 0.9825, 0.4542], ["In", 0.2879, 0.2901, 0.4586], ["Ga", 0.0099, 0.5146, 0.4542], ["In", 0.3114, 0.7862, 0.4587], ["Ga", 0.4437, 0.0626, 0.4605], ["In", 0.7138, 0.2286, 0.449], ["Ga", 0.5018, 0.5065, 0.4461], ["In", 0.7218, 0.7511, 0.4499], ["As", 0.1142, 0.375, 0.4108], ["As", 0.3647, 0.1502, 0.4011], ["As", 0.1232, 0.8628, 0.4142], ["As", 0.3834, 0.6355, 0.4053], ["As", 0.6114, 0.3735, 0.4038], ["As", 0.8823, 0.1234, 0.4102], ["As", 0.5938, 0.8864, 0.4085], ["As", 0.8823, 0.6347, 0.4116], ["Ga", 0.0007, 0.2513, 0.3636], ["In", 0.2429, 0.9949, 0.3639], ["Ga", 0.0024, 0.7511, 0.3644], ["In", 0.2459, 0.5004, 0.3638], ["Ga", 0.5001, 0.25, 0.3592], ["In", 0.7441, 0.9929, 0.3641], ["Ga", 0.5054, 0.7542, 0.3613], ["In", 0.7559, 0.5044, 0.3635], ["As", 0.1151, 0.125, 0.3173], ["As", 0.385, 0.375, 0.3173], ["As", 0.1151, 0.625, 0.3173], ["As", 0.385, 0.875, 0.3173], ["As", 0.6151, 0.125, 0.3173], ["As", 0.885, 0.375, 0.3173], ["As", 0.6151, 0.625, 0.3173], ["As", 0.885, 0.875, 0.3173], ["Ga", 0.0, 0.0, 0.2719], ["In", 0.25, 0.25, 0.2719], ["Ga", 0.0, 0.5, 0.2719], ["In", 0.25, 0.75, 0.2719], ["Ga", 0.5, 0.0, 0.2719], ["In", 0.75, 0.25, 0.2719], ["Ga", 0.5, 0.5, 0.2719], ["In", 0.75, 0.75, 0.2719], ["As", 0.1151, 0.375, 0.2266], ["As", 0.385, 0.125, 0.2266], ["As", 0.1151, 0.875, 0.2266], ["As", 0.385, 0.625, 0.2266], ["As", 0.6151, 0.375, 0.2266], ["As", 0.885, 0.125, 0.2266], ["As", 0.6151, 0.875, 0.2266], ["As", 0.885, 0.625, 0.2266], ["Ga", 0.0, 0.25, 0.1813], ["In", 0.25, 0.0, 0.1813], ["Ga", 0.0, 0.75, 0.1813], ["In", 0.25, 0.5, 0.1813], ["Ga", 0.5, 0.25, 0.1813], ["In", 0.75, 0.0, 0.1813], ["Ga", 0.5, 0.75, 0.1813], ["In", 0.75, 0.5, 0.1813], ["As", 0.1151, 0.125, 0.136], ["As", 0.385, 0.375, 0.136], ["As", 0.1151, 0.625, 0.136], ["As", 0.385, 0.875, 0.136], ["As", 0.6151, 0.125, 0.136], ["As", 0.885, 0.375, 0.136], ["As", 0.6151, 0.625, 0.136], ["As", 0.885, 0.875, 0.136], ["Ga", 0.0007, 0.9957, 0.0935], ["In", 0.2482, 0.2547, 0.0888], ["Ga", 0.9992, 0.4998, 0.0911], ["In", 0.2628, 0.7373, 0.0922], ["Ga", 0.5004, 0.0003, 0.0905], ["In", 0.7468, 0.2534, 0.0886], ["Ga", 0.5025, 0.4954, 0.0891], ["In", 0.7506, 0.7518, 0.0904], ["As", 0.1139, 0.3874, 0.0436], ["As", 0.388, 0.1262, 0.044], ["As", 0.1228, 0.8683, 0.0523], ["As", 0.3798, 0.6074, 0.0432], ["As", 0.6207, 0.3823, 0.0381], ["As", 0.8812, 0.1095, 0.0482], ["As", 0.6146, 0.8753, 0.0449], ["As", 0.8893, 0.6289, 0.0456], ["Ga", 0.0121, 0.23, 0.0108], ["In", 0.2317, 0.0073, 0.007], ["Ga", 0.0202, 0.7484, 0.0046], ["In", 0.2271, 0.5208, 0.9879], ["Ga", 0.5103, 0.2397, 0.9965], ["In", 0.7293, 0.0173, 0.9985], ["Ga", 0.5093, 0.7311, 0.005], ["In", 0.7472, 0.5351, 0.9945], ["O", 0.7398, 0.2195, 0.8809], ["O", 0.3319, 0.5951, 0.9405], ["O", 0.9934, 0.731, 0.6644], ["Ta", 0.4106, 0.1835, 0.8205], ["O", 0.404, 0.421, 0.4806], ["O", 0.5098, 0.0592, 0.8044], ["O", 0.064, 0.4831, 0.7955], ["La", 0.0183, 0.7572, 0.5214], ["O", 0.2108, 0.9755, 0.9428], ["Ta", 0.3409, 0.3529, 0.6223], ["O", 0.8867, 0.8934, 0.483], ["La", 0.5578, 0.711, 0.9092], ["La", 0.5159, 0.2723, 0.5377], ["O", 0.1893, 0.4015, 0.5963], ["O", 0.6673, 0.8095, 0.5092], ["O", 0.7598, 0.2463, 0.5103], ["La", 0.9491, 0.7012, 0.91], ["O", 0.4607, 0.8608, 0.6618], ["O", 0.2653, 0.1332, 0.7979], ["La", 0.0377, 0.3868, 0.7257], ["O", 0.3794, 0.2116, 0.5958], ["La", 0.99, 0.7137, 0.7357], ["La", 0.5695, 0.512, 0.6183], ["O", 0.1314, 0.7059, 0.8779], ["O", 0.933, 0.238, 0.9617], ["O", 0.1739, 0.6486, 0.5687], ["La", 0.8056, 0.7407, 0.6365], ["O", 0.7729, 0.0035, 0.9331], ["La", 0.9392, 0.0627, 0.7146], ["Ta", 0.3982, 0.7187, 0.6596], ["O", 0.1355, 0.5479, 0.7084], ["O", 0.7494, 0.0942, 0.7509], ["O", 0.2989, 0.5684, 0.8257], ["O", 0.3799, 0.1701, 0.4993], ["O", 0.7681, 0.9837, 0.8316], ["O", 0.2425, 0.3171, 0.6685], ["La", 0.2414, 0.0544, 0.5378], ["Ta", 0.1357, 0.596, 0.8335], ["La", 0.9942, 0.0423, 0.9372], ["La", 0.7098, 0.9945, 0.5129], ["La", 0.1098, 0.9519, 0.7984], ["O", 0.3503, 0.7074, 0.5178], ["O", 0.0878, 0.1903, 0.8947], ["O", 0.33, 0.6986, 0.7117], ["O", 0.3235, 0.541, 0.6484], ["La", 0.7825, 0.1302, 0.6135], ["O", 0.9621, 0.4318, 0.654], ["La", 0.5224, 0.4466, 0.8129], ["La", 0.1268, 0.5811, 0.6382], ["O", 0.4253, 0.1209, 0.6911], ["La", 0.0698, 0.2509, 0.6249], ["O", 0.4438, 0.8034, 0.9612], ["O", 0.9269, 0.4374, 0.4935], ["O", 0.9346, 0.9061, 0.8832], ["O", 0.7206, 0.353, 0.6152], ["O", 0.3042, 0.2761, 0.8579], ["La", 0.2515, 0.1533, 0.7227], ["Ta", 0.8901, 0.4807, 0.8085], ["La", 0.9932, 0.2442, 0.5042], ["O", 0.4038, 0.067, 0.8719], ["O", 0.125, 0.1388, 0.9876], ["O", 0.4683, 0.3691, 0.6593], ["O", 0.8361, 0.5104, 0.9378], ["Ta", 0.8038, 0.3893, 0.6627], ["O", 0.5934, 0.1056, 0.4732], ["La", 0.675, 0.5885, 0.7262], ["O", 0.6196, 0.1396, 0.978], ["La", 0.2649, 0.7813, 0.9286], ["O", 0.704, 0.3824, 0.7091], ["O", 0.3614, 0.9425, 0.4807], ["O", 0.9637, 0.8395, 0.9637], ["La", 0.7203, 0.4084, 0.8907], ["O", 0.5436, 0.5217, 0.881], ["La", 0.1284, 0.2824, 0.8222], ["O", 0.4867, 0.5607, 0.7594], ["O", 0.1431, 0.7179, 0.7907], ["La", 0.7969, 0.4214, 0.5466], ["La", 0.3433, 0.4501, 0.8968], ["La", 0.5638, 0.6605, 0.5329], ["O", 0.7559, 0.7571, 0.891], ["O", 0.4315, 0.6921, 0.5958], ["O", 0.5251, 0.2738, 0.8524], ["O", 0.128, 0.9876, 0.7322], ["O", 0.9283, 0.2595, 0.5719], ["O", 0.4041, 0.798, 0.8744], ["La", 0.3575, 0.7227, 0.7812], ["La", 0.0668, 0.9, 0.6219], ["O", 0.8697, 0.5625, 0.7563], ["Ta", 0.4578, 0.9237, 0.8395], ["O", 0.9031, 0.9919, 0.6466], ["O", 0.1052, 0.5992, 0.487], ["O", 0.0673, 0.1984, 0.6967], ["O", 0.5957, 0.9269, 0.882], ["La", 0.59, 0.2006, 0.7145], ["O", 0.701, 0.638, 0.5848], ["O", 0.1429, 0.4646, 0.8715], ["O", 0.9239, 0.8875, 0.7631], ["O", 0.2115, 0.3745, 0.9469], ["O", 0.1345, 0.0784, 0.5993], ["O", 0.7248, 0.4738, 0.8179], ["O", 0.0698, 0.0617, 0.4943], ["O", 0.9056, 0.3375, 0.7787], ["O", 0.937, 0.7931, 0.5825], ["O", 0.4517, 0.2794, 0.7738], ["La", 0.7208, 0.9038, 0.7661], ["O", 0.7584, 0.7618, 0.7137], ["O", 0.3637, 0.9204, 0.5751], ["O", 0.4479, 0.2629, 0.9445], ["O", 0.1068, 0.652, 0.9705], ["O", 0.1783, 0.3052, 0.5105], ["O", 0.6254, 0.0814, 0.5689], ["O", 0.0075, 0.1233, 0.8026], ["O", 0.6216, 0.6493, 0.9758], ["La", 0.5837, 0.1295, 0.9061], ["O", 0.6103, 0.6059, 0.4665], ["La", 0.3275, 0.4713, 0.7159], ["La", 0.2438, 0.4929, 0.531], ["La", 0.018, 0.3732, 0.9222], ["Ta", 0.2971, 0.7726, 0.5711], ["O", 0.9053, 0.3796, 0.8583], ["O", 0.6121, 0.4458, 0.5409], ["La", 0.2669, 0.1726, 0.9241], ["Ta", 0.7719, 0.9144, 0.8836], ["O", 0.9509, 0.6076, 0.842], ["O", 0.762, 0.5524, 0.661], ["O", 0.6419, 0.0998, 0.6583], ["O", 0.8543, 0.2343, 0.6698], ["O", 0.4109, 0.4316, 0.5756], ["O", 0.5352, 0.6365, 0.6727], ["O", 0.2082, 0.3342, 0.7541], ["La", 0.8256, 0.1803, 0.8158], ["O", 0.247, 0.7716, 0.6307], ["La", 0.4736, 0.0379, 0.6284], ["O", 0.1624, 0.8643, 0.55], ["O", 0.3193, 0.9037, 0.8099], ["O", 0.5405, 0.8269, 0.802]]}, "definitions": "The barrier for holes is the channel's valence edge less the insulator's, and that for electrons is the insulator's conduction edge less the channel's. By our own rule, the glass's valence edge passes over one filled level for every 20 anions, which in oxides usually puts it 0.2 to 0.7 eV under the highest, and with nitrogen can put it further. Its conduction edge passes over up to as many empty levels that are spread over fewer than ten atoms.", "run_times": ["r²SCAN and HSE06 on the channel's crystal in our DFT code (8 atoms): 279 s on 16 vCPUs (AMD EPYC).", "melt, quench and vibrations of the glass with PET-MAD, 6 runs (92 atoms): 777 to 932 s each on 4 vCPUs (Intel Xeon).", "r²SCAN relaxation of the glass in our DFT code, 6 runs (92 atoms): 192 to 1,017 s each on 16 vCPUs (AMD EPYC, Intel Xeon).", "levels of the glass in our DFT code, once with HSE06 and twice with dielectric-dependent PBE0, 6 runs (92 atoms): 218 to 322 s each on 16 vCPUs (AMD EPYC).", "melt and quench of the insulator on the channel with PET-MAD, 10 runs (224 atoms): 436 to 1,439 s each on 16 vCPUs (AMD EPYC, Intel Xeon).", "r²SCAN relaxation of the stack in our DFT code, 10 runs (224 atoms): 288 to 660 s each on 16 vCPUs (AMD EPYC, Intel Xeon)."]}